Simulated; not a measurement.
{"formula": "Sr3(BO3)P", "space_group": "P6_3/mmc", "property": "point defect", "of": {"defect": "C on P's site"}, "method": {"name": "r²SCAN supercell at one k-point, searched from several starting structures in PBEsol, corrected for its size, and set against HSE06's band edges", "program": "VASP 6.6.1, with our DFT code for the band edges and the permittivity, and pydefect 0.10.1 for the correction", "known_error": "Twenty-four acceptors' levels were 0.26 eV from measured ones on average, and mostly too deep; formation energies were 0.5 eV off for Schottky and Frenkel pairs, nearly all in halides, and a like calculation of neutral oxygen vacancies was 0.8 eV off."}, "notes": ["Charges from +3 to −1 were calculated, in a supercell of 64 atoms whose images lie 10.5 Å apart. There, at one mean-value k-point, away from Γ, VASP relaxed 21 defect structures with PBEsol, and then, with r²SCAN, the best at each charge that the defect held. A relaxation stops, often at its first step in the second functional, once it is predicted to gain under 4 meV more in the first or 8 meV in the second, and that gain is counted. One that runs out of steps may have up to 50 meV left. The size correction (after Kumagai and Oba) uses a static permittivity of 10.5 to 12.6 by axis.", "Aligned by the mean electrostatic potential, HSE06's valence-band top lies 0.37 eV below r²SCAN's, and its conduction-band bottom 0.03 eV below r²SCAN's, whose gap is 2.57 eV with the supercell's settings. Unless it is said below, a deep level stays put while those edges move, so its depth changes by that edge's shift.", "O₂ is taken as no richer than at 1000 K and 1 bar, and all else is at 0 K.", "The remaining notes are on the crystal's structure and ground state.", "The gap in r²SCAN is typically 20 to 30% too narrow, by our tests."], "caution": "Some of these results are doubtful; see the notes after them.", "structure": {"cell": {"a": 5.262, "c": 12.742}, "sites": [["Sr", "2b", 0, 0, 0.25], ["Sr", "4f", "1/3", "2/3", 0.6009], ["B", "2c", "1/3", "2/3", 0.25], ["P", "2a", 0, 0, 0], ["O", "6h", 0.4845, 0.969, 0.25]], "relaxed_in": "r²SCAN", "starting_structure": "a measured one from the Crystallography Open Database"}, "values": {"host_band_gap_eV": 2.91, "stable_charges": [2, 1, 0, -1], "transition_levels": [{"charges": "+2/+1", "above_valence_band_eV": 0.22, "below_conduction_band_eV": 2.69}, {"charges": "+1/0", "above_valence_band_eV": 0.96, "below_conduction_band_eV": 1.95}, {"charges": "0/-1", "above_valence_band_eV": 1.87, "below_conduction_band_eV": 1.04}], "formation_energy_with_fermi_level_at_valence_band_top_eV": {"+2": 2.53, "+1": 2.75, "0": 3.71, "-1": 5.58}, "formation_energy_with_fermi_level_in_mid_gap_eV": 3.71, "growth_for_these_energies": {"favours_the_defect": "most", "chemical_potentials_from_elements_at_0_K_eV": {"C": -0.08, "P": -2.23}, "in_equilibrium_with": ["solid SrB₆ from the Materials Project", "solid Sr₃(BO₃)₂ from the Materials Project", "solid SrO from the Materials Project", "solid SrB₂C₄ from our own calculations"]}, "unpaired_electrons": {"+2": 3, "+1": 2, "0": 1, "-1": 0}, "capture_of_a_carrier": {"charge_before": -1, "captures": "hole", "zero_phonon_line_eV": 1.87, "relaxation_energy_eV": 0.57, "mean_phonon_energy_meV": 39, "huang_rhys_factor": 14.8, "classical_barrier_to_nonradiative_capture_eV": 0.73, "emission_peak_if_radiative_eV": 1.3, "emission_width_at_300_K_eV": 0.44}}, "ground_state": {"method": "r²SCAN", "program": "our DFT code", "energy_above_hull_meV_per_atom": 0, "magnetic_order": "none"}, "notes_on_the_results": {"notes": ["At a charge of −1, it has 8 Sr at 2.92 to 3.44 Å, where P had 8 Sr at 3.19 to 3.30 Å. At a charge of 0, with one unpaired electron and 84% of the atoms' spin on one C, it has 8 Sr at 2.91 to 3.30 Å, where P had 8 Sr at 3.19 to 3.30 Å. At a charge of +1, with two unpaired electrons and 88% of the atoms' spin on one C, it has 8 Sr at 3.14 to 3.41 Å, where P had 8 Sr at 3.19 to 3.30 Å. At a charge of +2, with three unpaired electrons and 89% of the atoms' spin on one C, it has 8 Sr at 3.26 to 3.48 Å, where P had 8 Sr at 3.19 to 3.30 Å.", "At a charge of −1 the defect can capture a hole from the valence-band top, which frees 1.87 eV. The atoms then move, by 3.3 amu^½ Å in mass-weighted distance, and give 0.57 eV to phonons, so the emission peaks at 1.30 eV. Of that relaxation, 0.28 eV is the correction for the cell's size, mostly for the ions' polarisation beyond it. The motion and its forces are only those within the cell. By the forces that set off that motion, the phonons' mean energy is 39 meV, and so the Huang–Rhys factor is 15. That makes the band 0.35 eV wide at half its height in the cold, and 0.44 eV at 300 K. The two states' parabolas cross 0.73 eV up, which is the classical barrier to capture without light. Any error in HSE06's gap passes into these energies. Stiff modes rule the phonons' mean energy, so the Huang–Rhys factor is a lower bound. The hole is taken from its band's edge, though by this method it first traps itself in this crystal, by 0.20 eV, which would lower the zero-phonon line by as much. In our tests in GaN, this method's emission peaks were 0.15 to 0.9 eV too low.", "That near the valence-band top, and at so high a charge, (+2/+1) may not lie in the gap at all, given the error of the correction for the cell's size.", "With the Fermi level at the valence-band top, the formation energy is 5.30 eV at a charge of +3. By these runs that charge is never stable, and in a larger cell the defect may not keep it.", "The level (+2/+1) lies inside r²SCAN's own valence band, and would leave the gap if it moved with that edge to HSE06's. By this method, the last hole at a charge of +2 is bound hardly more deeply, if at all, than one that traps itself in the perfect crystal, which gains 0.20 eV with its self-interaction avoided. So it may belong or pass to the host, and that charge may not be stable. Each charge's spin was chosen at a k-point that splits degenerate levels, and in PBEsol unless another came close there, so a higher one may be the true one. Only the nearest neighbours are listed, so longer bonds may be left out. HSE06 often makes so wide a gap too narrow, by a few tenths of an eV or, in the widest, by over 2 eV, so levels may lie further from one edge or both than is given, and one just inside the true gap may be missed. The edges' error also passes into the formation energies of charged states, and of those with a shallow or localised carrier."]}, "run_times": {"this_property": ["Our DFT code, r²SCAN single point (16 atoms, 50 k-points): 11 s on 4 vCPUs (AMD EPYC).", "Our DFT code, HSE06 single point with band energies (16 atoms, 50 k-points, bands at 2 k-points): 55 s on 16 vCPUs (AMD EPYC).", "Our DFT code, r²SCAN single point with band energies (16 atoms, 108 k-points, bands at 4 k-points): 12 s on 4 vCPUs (AMD EPYC).", "Our DFT code, r²SCAN DFPT Γ-point phonons, permittivity and Born charges with their ground state (16 atoms, 75 k-points, further k-points of its own for the field's response): 39 s on 16 vCPUs (AMD EPYC).", "pydefect, finite-size charge corrections, 22 runs: 2 to 3 s each on 4 vCPUs (AMD EPYC), summing to 47 s.", "Its runs, timed or not, include those on the perfect crystal, and any on an element, but not those behind its hull of competing phases."]}}